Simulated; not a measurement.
{"formula": "TiV2C2", "space_group": "Immm", "property": "relaxed structure and formation energy", "method": {"name": "r²SCAN", "program": "dft", "known_error": "On alloys and other crystals with few anions or none in our tests, it missed measured formation enthalpies by 0.05 eV per atom and volumes by 1.5% on average. Its competing phases and elements may have used any of our builds. Put on one zero, their energies agreed within 0.13 meV per atom in nine of ten, but about one magnetic run in fifty ended in another state."}, "notes": ["A learned potential took the relaxation's first steps, and DFT finished it. No distortion of lower symmetry was looked for, except any that an order of spins or orbitals brings, so the crystal may be unstable against one.", "The hull is built from a list of measured and predicted phases of these elements, in the same method. Most of those were relaxed by a learned potential and then loosely by DFT, which in a few left the potential's cell as it was.", "In our tests the cohesive energies of 22 transition metals missed by 0.4 eV per atom on average, and a compound carries its elements' errors in proportion.", "The states at the Fermi level are averaged over about 0.1 eV.", "The formation energy is relative to ω-Ti (lower in r²SCAN than its usual form), bcc V and graphite.", "Our list of phases has no other structure of this formula, so none was compared."], "values": {"formation_energy_eV_per_atom": -0.731, "energy_above_hull_meV_per_atom": 13, "cohesive_energy_eV_per_atom": 6.58, "band_gap_eV": 0.0, "states_at_fermi_level_per_eV_per_atom": 0.36, "unenhanced_sommerfeld_coefficient_mJ_per_K2_per_mol_of_atoms": 0.85, "density_g_per_cm3": 5.22, "volume_Å3_per_atom": 11.05, "magnetic_order": "none", "dimensions_of_bonding": 3, "is_polar": false, "nearest_neighbours_Å": {"V–C": 2.01, "Ti–C": 2.13}, "neighbours": {"Ti": "4 C at 2.13 Å, 10 V (2 at 2.86 and 8 at 3.05 Å) and 2 Ti at 3.00 Å", "V": "4 C (2 at 2.01 and 2 at 2.02 Å), 6 V (4 at 2.74 and 2 at 3.00 Å) and 5 Ti (1 at 2.86 and 4 at 3.05 Å)", "C": "4 V (2 at 2.01 and 2 at 2.02 Å) and 2 Ti at 2.13 Å"}, "lowest_mixture_of_other_formulas": [{"formula": "Ti2V2C3", "space_group": "C2/m", "share_of_atoms": 0.7, "formation_energy_eV_per_atom": -0.817, "structure_is_from": "Alexandria"}, {"formula": "V2C", "space_group": "Pnma", "share_of_atoms": 0.3, "formation_energy_eV_per_atom": -0.572, "structure_is_by_analogy": true}], "energy_above_that_mixture_meV_per_atom": 13}, "structure": {"cell": {"a": 2.996, "b": 4.008, "c": 9.201}, "sites": [["Ti", "2a", 0, 0, 0], ["V", "4i", 0, 0, 0.3107], ["C", "4j", 0.5, 0, 0.1653]], "relaxed_in": "r²SCAN", "before_relaxation": {"source": "a calculated one from the Alexandria database", "space_group": "Immm", "cell": {"a": 3.011, "b": 4.032, "c": 9.225}, "sites": [["Ti", "2a", 0, 0, 0], ["V", "4i", 0, 0, 0.3108], ["C", "4j", 0.5, 0, 0.1648]]}}, "notes_on_the_results": {"notes": ["Through its 4 C, Ti shares edges with 2 Ti and 2 V, and corners with 12 V. Through its 4 C, V shares edges with 1 Ti and 4 V, and corners with 6 Ti and 4 V (V–C–V 96 to 167°).", "The V₂C in the mixture lies 9 meV per atom below a measured form, which is in space group Pbcn (COD 1533881).", "The relaxed crystal is itself among the listed phases, one from Alexandria.", "No lower state came from starting with parallel or opposed spins."]}, "run_times": {"relaxation_and_ground_state": ["The learned potential PET-OMat, first guess at the structure, which DFT may not use (5 atoms): 7 s on 4 vCPUs (Intel Xeon).", "r²SCAN single point, 9 runs: from 3 s (5 atoms, 160 k-points, spin-polarised) to 53 s (10 atoms, 288 k-points, spin-polarised, light settings) on 4 vCPUs, summing to 1.8 min.", "r²SCAN single point, 2 runs (10 atoms, 288 k-points, spin-polarised, light settings): 5 to 9 s each on 16 vCPUs (AMD EPYC).", "r²SCAN relaxation (5 atoms, 648 k-points, 7 steps): 9 s on 4 vCPUs (AMD EPYC).", "r²SCAN single point with band energies (5 atoms, 960 k-points, bands at 596 k-points): 13 s on 4 vCPUs (Intel Xeon 6975P-C).", "Together these used 13 vCPU-minutes."]}}